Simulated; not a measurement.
{"formula": "FeSe", "space_group": "P4/nmm", "property": "sound speeds, the Debye temperature, and rough estimates of the thermal conductivity", "method": {"name": "Christoffel's equation for sound, starting from the crystal as relaxed in r²SCAN+D4", "program": "dft", "run_in": "r²SCAN+D4", "by_quantity": ["Debye temperature, longitudinal speed of sound, transverse speed of sound: r²SCAN+D4, from the elastic constants"], "in_general": "The elastic constants, from strained cells in the ground state's own method, give the speeds and the Debye temperature. Cahill's model gives the conductivity of a glass, and Slack's formula a rough one for the crystal, with no scattering calculated and the anharmonicity guessed from Poisson's ratio. In our test on 51 measured crystals, with r²SCAN's elastic constants, Slack's was typically off by a factor of 2.6, either way. The ground state's own program gives the stresses. Our own scripts fit the elastic constants to them, and apply the published formulas."}, "values": {"longitudinal_sound_speed_of_a_polycrystal_in_km/s": 3.06, "shear_sound_speed_of_a_polycrystal_in_km/s": 1.83, "Debye_mean_of_the_sound_speeds_in_km/s": 1.91, "highest_sound_speed_in_any_direction_in_km/s": 4.15, "lowest_sound_speed_in_any_direction_in_km/s": 1.46, "acoustic_impedance_of_a_polycrystal_in_MRayl": 16.0, "Debye_temperature_from_the_elastic_constants_in_K": 205, "least_lattice_thermal_conductivity_at_300_K_by_Cahill's_model_in_W/(m_K)": 0.47, "lattice_thermal_conductivity_at_300_K_by_Slack's_formula_in_W/(m_K)": 3.7}, "structure": {"origin_choice": 2, "cell": {"a": 3.919, "c": 5.559}, "sites": [["Fe", "2a", 0.75, 0.25, 0], ["Se", "2c", 0.25, 0.25, 0.2572]], "relaxed_in": "r²SCAN+D4", "starting_structure": "a measured one from the Crystallography Open Database"}, "notes_on_the_results": {"notes": ["Sound, from the elastic constants by the DFT code's r²SCAN+D4: in a polycrystal 3.06 km/s lengthwise and 1.83 in shear, from a bulk modulus of 25.6 GPa, a shear modulus of 17.6 GPa and a density of 5.24 g/cm³. Its acoustic impedance is 16.0 MRayl.", "The three waves' speeds in km/s are 3.68, 2.79 and 1.46 along a; 2.16, 1.46 and 1.46 along c. Over all directions they range from 1.46 to 4.15.", "Debye temperature: 205 K, from a mean speed of 1.91 km/s, which is over the single crystal's directions and weights the slowest waves most.", "Cahill's model gives 0.47 W/(m K) at 300 K for the conductivity that its lattice would have as a glass, which is roughly the least that it could have.", "Slack's formula gives 3.7 W/(m K) at 300 K, for 4 atoms in the primitive cell and a Grüneisen parameter of 1.37, which is only guessed from Poisson's ratio, 0.22. No scattering of phonons was calculated.", "A scan of these strained cells with the program dftd4 found no sharp step in D4."]}, "run_times": {"this_calculation": ["r²SCAN+D4 relaxation in a fixed cell for the elastic constants, 7 runs (8 atoms, 320 k-points, spin-polarised): from 7 s (2 steps) to 23 s (3 steps) on 16 vCPUs (AMD EPYC), summing to 1.9 min.", "dftd4, D4 dispersion coefficients under strain (8 atoms): 1 s on 4 vCPUs (Intel Xeon).", "Together these used 30 vCPU-minutes."]}}